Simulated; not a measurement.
{"formula": "BaPdTeO6", "space_group": "P312", "property": "point defect", "of": {"defect": "K on Ba's site"}, "method": {"name": "HSE06 supercell at one k-point, with the atoms held where r²SCAN left them after a search in PBEsol, and corrected for its size", "program": "VASP 6.6.1, with our DFT code for the band gap and the permittivities, and pydefect 0.10.1 for the correction", "known_error": "Only two deep acceptors' levels were checked, which were 0.06 and 0.13 eV deeper than measured; it binds localised holes less deeply than our study in r²SCAN, by up to 2 eV in the widest gaps."}, "notes": ["Charges from +1 to −1 were calculated, in a supercell of 72 atoms whose images lie 10.4 Å apart. There, at one mean-value k-point, away from Γ, VASP relaxed ten defect structures with PBEsol, and then, with r²SCAN, the best at each charge that the defect held. A relaxation stops, often at its first step in the second functional, once it is predicted to gain under 4 meV more in the first or 8 meV in the second, and that gain is counted. One that runs out of steps may have up to 50 meV left. The size correction (after Kumagai and Oba) uses a static permittivity of 7.7 to 11.4 by axis.", "Only the nearest neighbours are listed, so longer bonds may be left out.", "In such a compound of Pd, HSE06's gap may be too wide as well as too narrow, and the levels' depths err with it.", "The remaining notes are on the crystal's structure and ground state.", "In our tests on compounds of Rh, Ir, Pd, Pt or Au with oxygen or a halogen, the gap in r²SCAN was typically 30 to 50% narrower than HSE06's, which may itself be too wide."], "caution": "Some of these results are doubtful; see the notes after them.", "structure": {"cell": {"a": 5.22, "c": 5.841}, "sites": [["Ba", "1a", 0, 0, 0], ["Pd", "1d", "1/3", "2/3", 0.5], ["Te", "1f", "2/3", "1/3", 0.5], ["O", "6l", 0.3798, 0.0095, 0.6873]], "relaxed_in": "r²SCAN", "starting_structure": "a calculated one from the Alexandria database"}, "values": {"host_band_gap_eV": 3.32, "stable_charges": [0, -1], "further_charges_may_be_stable": true, "transition_levels": [{"charges": "0/-1", "above_valence_band_eV": null, "below_conduction_band_eV": null}]}, "ground_state": {"method": "r²SCAN", "program": "our DFT code", "energy_above_hull_meV_per_atom": 0, "magnetic_order": "none"}, "notes_on_the_results": {"notes": ["VASP then ran HSE06 on two of the defect's structures and on the perfect cell, with the atoms held. Those are the states that were stable in r²SCAN or might become so, and the hybrid hasn't tested any other charge. The valence-band top is the perfect cell's highest level, moved by r²SCAN's step from its k-point to the true top, and the gap of 3.3 eV is HSE06's by our DFT code. These values leave out spin–orbit coupling, which narrows the ground state's gap by 0.05 eV.", "A carrier is widely spread in the hybrid. In so small a cell its exchange with itself and the size correction then make its level too deep, so that isn't settled. In our tests such acceptors came out 0.15 to 0.35 eV deeper than measured.", "As the Fermi level rises through the gap, the defect's charge goes from 0 to −1. (0/−1) isn't settled, and came out 0.40 eV above the valence-band top and 2.92 eV below the conduction-band bottom. No positive state was found to be stable in the gap (but no starting structure put a second hole into the first one's distortion).", "Counting from the valence-band top, the study from r²SCAN's energies, in the same gap, has (0/−1) at 0.63 eV. That study's energy at a charge of 0 isn't plain r²SCAN's, whose self-interaction tends to spread a carrier. The trapped hole's energy is taken from its orbital, as calculated in the same structure without that carrier.", "At a charge of −1, it has 6 O at 2.70 Å, where Ba had 6 O at 2.68 Å. At a charge of 0, with one unpaired electron and 65% of the atoms' spin on one O and one Pd, it has 6 O at 2.65 to 2.77 Å, where Ba had 6 O at 2.68 Å.", "At a charge of 0 a carrier has a wide orbital, which in so small a cell gains up to 0.12 eV too much by exchange with itself, so it may be bound that much less. With self-interaction taken out, the study in r²SCAN traps a hole 0.63 eV from the valence-band top, at a charge of 0. Methods can differ by half an eV or more on such a carrier, even on one structure."]}, "run_times": {"this_property": ["Our DFT code, r²SCAN single point (9 atoms, 81 k-points): 12 s on 4 vCPUs (Intel Xeon).", "Our DFT code, HSE06 single point with band energies (9 atoms, 81 k-points, bands at 1 k-point): 19 s on 16 vCPUs (AMD EPYC).", "Our DFT code, r²SCAN single point with band energies (9 atoms, 180 k-points, bands at 4 k-points): 16 s on 4 vCPUs (Intel Xeon).", "Our DFT code, r²SCAN DFPT Γ-point phonons, permittivity and Born charges with their ground state (9 atoms, 5×5×5 k-mesh, further k-points of its own for the field's response): 25 s on 16 vCPUs (AMD EPYC).", "pydefect, finite-size charge corrections, 13 runs: 2 s each on 4 vCPUs, summing to 26 s.", "Its runs, timed or not, include those on the perfect crystal, and the semilocal search for the defect's structures."]}}